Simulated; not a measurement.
{"formula": "CaY2ZrO6", "space_group": "R3", "property": "point defect", "of": {"defect": "Zr vacancy"}, "method": {"name": "HSE06 supercell at one k-point, with the atoms held where r²SCAN left them after a search in PBEsol, and corrected for its size", "program": "VASP 6.6.1, with our DFT code for the band gap and the permittivities, and pydefect 0.10.1 for the correction", "known_error": "This sort of defect wasn't checked systematically, but donors' levels deeper than 0.1 eV were 0.3 eV from measured ones on average, and anion vacancies' 0.5 eV; it binds localised holes less deeply than our study in r²SCAN, by up to 2 eV in the widest gaps."}, "notes": ["Charges from +4 to −4 were calculated, in a supercell of 60 atoms whose images lie 10.0 Å apart. There, at one mean-value k-point, away from Γ, VASP relaxed 71 defect structures with PBEsol, and then, with r²SCAN, the best at each charge that the defect held. A relaxation stops, often at its first step in the second functional, once it is predicted to gain under 4 meV more in the first or 8 meV in the second, and that gain is counted. One that runs out of steps may have up to 50 meV left. The size correction (after Kumagai and Oba) uses a static permittivity of 14.8 to 15.3 by axis.", "At a charge of −2 or above, the vacancy's holes can bond the anions around it in many ways. So further starting structures brought those anions together, or moved one towards the empty site. The most promising new structures, if any, were also relaxed in r²SCAN, and count where it finds them clearly lower. A still lower one isn't ruled out.", "Only the nearest neighbours are listed, so longer bonds may be left out.", "The remaining notes are on the crystal's structure and ground state.", "The gap in r²SCAN is typically 20 to 30% too narrow, by our tests."], "caution": "Some of these results are doubtful; see the notes after them.", "values": {"host_band_gap_eV": 6.23, "stable_charges": null, "transition_levels": [{"charges": "+4/+3", "above_valence_band_eV": 0.8, "below_conduction_band_eV": 5.43}, {"charges": "+3/+2", "above_valence_band_eV": 1.06, "below_conduction_band_eV": 5.17}, {"charges": "+2/0", "above_valence_band_eV": null, "below_conduction_band_eV": null}, {"charges": "0/-2", "above_valence_band_eV": 1.78, "below_conduction_band_eV": 4.45}, {"charges": "-2/-4", "above_valence_band_eV": 2.35, "below_conduction_band_eV": 3.87}]}, "structure": {"cell": {"a": 5.707, "c": 14.949}, "sites": [["Ca", "3a", 0, 0, 0], ["Y", "3a", 0, 0, 0.2188], ["Y", "3a", 0, 0, 0.7207], ["Zr", "3a", 0, 0, 0.5086], ["O", "9b", 0.01, 0.3697, 0.7807], ["O", "9b", 0.0586, 0.6748, 0.2741]], "relaxed_in": "r²SCAN", "starting_structure": "a calculated one from the Alexandria database"}, "ground_state": {"method": "r²SCAN", "program": "our DFT code", "energy_above_hull_meV_per_atom": 43, "magnetic_order": "none"}, "notes_on_the_results": {"notes": ["VASP then ran HSE06 on nine of the defect's structures and on the perfect cell, with the atoms held. Those are the states that were stable in r²SCAN or might become so, and the hybrid hasn't tested any other charge. The valence-band top is the perfect cell's highest level, moved by r²SCAN's step from its k-point to the true top, and the gap of 6.2 eV is HSE06's by our DFT code.", "As the Fermi level rises through the gap, the defect's charge seems to go from +4 to +3, then +2, then 0, then −2, then −4. (+4/+3) lies 0.80 eV above the valence-band top and 5.43 eV below the conduction-band bottom. (+3/+2) lies 1.06 eV above the valence-band top and 5.17 eV below the conduction-band bottom. (+2/0) isn't settled: at a charge of +1, its electron might trap itself in so polar a crystal, and no distortion that would trap it was calculated. Whatever that state's energy, the charges +2 and 0 cross 1.30 eV above the valence-band top and 4.92 eV below the conduction-band bottom. The charge of 0 may not be stable at all, since the state at a charge of +1 may lie lower. (0/−2) lies 1.78 eV above the valence-band top and 4.45 eV below the conduction-band bottom. It takes more than one electron at once (negative U), and there the charge −1 lies 0.16 eV higher. (−2/−4) lies 2.35 eV above the valence-band top and 3.87 eV below the conduction-band bottom. It takes more than one electron at once (negative U), and there the charge −3 lies 0.18 eV higher.", "Counting from the valence-band top, the study from r²SCAN's energies, in the same gap, has (+4/+3) at 0.41 eV; (+3/+2) at 1.19 eV; (+2/0) unsettled at 1.27 eV; (0/−1) at 1.56 eV; (−1/−2) at 1.80 eV; (−2/−3) unsettled at 2.04 eV; (−3/−4) at 2.50 eV. That study's energy at a charge of −3 isn't plain r²SCAN's, whose self-interaction tends to spread a carrier. The trapped hole's energy is taken from its orbital, as calculated in the same structure without that carrier.", "At a charge of −4, its 6 nearest O (at first 2.08 to 2.17 Å away) move about 0.35 Å outwards. At a charge of −2, one O atom nearby moves 1.5 Å, and then has 1 O at 1.50 Å. At a charge of 0, one O atom nearby moves 1.7 Å, and then has 2 O at 1.47 to 1.49 Å. At a charge of +2, one O atom nearby moves 2.1 Å, into the empty site, and then has 2 O at 1.47 to 1.51 Å, while one other O atom moves 1.1 Å, and 5 atoms have between them formed 3 O–O bonds of 1.47 to 1.51 Å. At a charge of +3, with one unpaired electron and 68% of the atoms' spin on two O, one O atom nearby moves 2.1 Å, into the empty site, and then has 2 O at 1.37 to 1.42 Å, while one other O atom moves 1.2 Å, and 5 atoms have between them formed 3 O–O bonds of 1.37 to 1.46 Å.", "At a charge of −1, HSE06 leaves a force of 2.6 eV/Å, net of any in the perfect cell, on an atom of a localised state that misses being stable by 0.16 eV, so that state might gain up to some tenths of an eV by relaxing. With self-interaction taken out, the study in r²SCAN traps a hole 2.50 eV from the valence-band top, at a charge of −3. Methods can differ by half an eV or more on such a carrier, even on one structure.", "The study in r²SCAN has these doubts, which the hybrid hasn't tested. With the Fermi level at the conduction-band bottom, Y on Zr's site and a distant vacancy of Y together cost 1.9 eV less, so there this vacancy may turn into such a pair.", "In the study in r²SCAN, the last hole at a charge of +4 is bound hardly more deeply, if at all, than one that traps itself in the perfect crystal, which gains 0.76 eV with its self-interaction avoided. So it may belong or pass to the host, and that charge may not be stable. HSE06 often makes so wide a gap too narrow, by a few tenths of an eV or, in the widest, by over 2 eV, so levels may lie further from one edge or both than is given, and one just inside the true gap may be missed."]}, "run_times": {"this_property": ["Our DFT code, r²SCAN single point (10 atoms, 4×4×4 k-mesh): 6 s on 4 vCPUs (AMD EPYC).", "Our DFT code, HSE06 single point with band energies (10 atoms, 50 k-points, bands at 6 k-points): 74 s on 16 vCPUs (AMD EPYC).", "Our DFT code, r²SCAN single point with band energies (10 atoms, 5×5×5 k-mesh, bands at 4 k-points): 5 s on 4 vCPUs (AMD EPYC).", "Our DFT code, r²SCAN DFPT Γ-point phonons, permittivity and Born charges with their ground state (10 atoms, 4×4×4 k-mesh, further k-points of its own for the field's response): 19 s on 16 vCPUs (AMD EPYC).", "pydefect, finite-size charge corrections, 86 runs: 2 to 3 s each on 4 vCPUs, summing to 3.2 min.", "Its runs, timed or not, include those on the perfect crystal, and the semilocal search for the defect's structures."]}}